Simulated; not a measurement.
{"formula": "AlVF5", "space_group": "Immm", "property": "band gap and magnetic moments under pressure", "method": {"name": "r²SCAN+U (U = 1 eV on V), from cells of slightly less and more volume with the shape and atoms relaxed, at 0 K", "program": "dft", "known_error": "In our tests of r²SCAN on nine mostly stiff crystals without moments, the gap's dE/d ln V was on average 1.0 eV from the measured one and its dE/dP 7 meV per GPa, though a soft crystal's error per GPa can be many times that, and those tests say nothing of a magnet's slopes."}, "notes": ["The remaining notes are on the crystal's structure and ground state.", "In our tests on five chlorides and bromides, the gap in r²SCAN with a U was up to 1.5 eV too narrow. We have tested no fluoride, whose gap may be several eV too narrow.", "r²SCAN+U can choose the wrong magnetic order, or give one to a crystal that really has none."], "caution": "Some of these results are doubtful; see the notes after them.", "values": {"gap_slope_with_pressure_meV_per_GPa": 1.4, "gap_slope_with_log_volume_eV": -0.15, "least_direct_gap_slope_with_log_volume_eV": 0.02, "log_moment_slope_with_log_volume": 0.01, "hydrostatic_bulk_modulus_GPa": 110}, "structure": {"cell": {"a": 3.542, "b": 6.204, "c": 7.599}, "sites": [["Al", "2a", 0, 0, 0], ["V", "2c", 0.5, 0.5, 0], ["F", "2b", 0, 0.5, 0.5], ["F", "4g", 0, 0.2962, 0], ["F", "4i", 0, 0, 0.2329]], "relaxed_in": "r²SCAN+U (U = 1 eV on V)", "starting_structure": "a calculated one from the Alexandria database"}, "ground_state": {"method": "r²SCAN+U", "program": "dft", "energy_above_hull_meV_per_atom": 34, "band_gap_eV": 3.19, "magnetic_order": "ferromagnetic", "kind_of_order_is_decided_in_this_method": false}, "notes_on_the_results": {"notes": ["With 2% less and more volume (steps of 0.02 in ln V), and the shape and atoms relaxed, in the same magnetic order, the pressure changes by +2.30 and −2.10 GPa, which is a bulk modulus of 110 GPa. Each 1% of volume changes a by 0.25%, b by 0.49% and c by 0.26%.", "The r²SCAN+U gap changes by +3 meV when squeezed and by −3 meV when stretched, so dE/d ln V is −0.15 eV and dE/dP is 1.4 meV per GPa.", "The least direct gap changes by −1 meV when squeezed and by 0 meV when stretched, so its dE/d ln V is 0.02 eV and its dE/dP is −0.2 meV per GPa.", "The integral of the spin density's size, which is 0.43 μB per atom, changes by −0.02% when squeezed and by +0.03% when stretched, so d ln m/d ln V is 0.01. The net moment doesn't change.", "A slope of under 1 eV in the volume is within the method's error, so even its sign is unsure.", "The remaining notes are on the crystal's structure and ground state.", "The magnetic order is undecided, since the lowest states are too close to rank with confidence."]}, "run_times": {"this_property": ["r²SCAN+U relaxation in a fixed cell, 6 runs (7 atoms, 540 k-points, spin-polarised): from 7 s (1 step) to 16 s (4 steps) on 16 vCPUs (AMD EPYC), summing to 70 s.", "r²SCAN+U single point with band energies, 3 runs (7 atoms, 540 k-points, bands at 53 k-points, spin-polarised): 13 to 19 s each on 4 vCPUs (AMD EPYC), summing to 50 s.", "Together these used 22 vCPU-minutes."]}}